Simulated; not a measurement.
{"formula": "CaAuZnAl2", "space_group": "Imm2", "property": "relaxed structure and formation energy", "method": {"name": "r²SCAN", "program": "our DFT code", "known_error": "On alloys and other crystals with few anions or none in our tests, it missed measured formation enthalpies by 0.05 eV per atom and volumes by 1.5% on average. Its competing phases and elements may have used any of our builds. Put on one zero, their energies agreed within 0.13 meV per atom in nine of ten, but about one magnetic run in fifty ended in another state."}, "notes": ["A learned potential took the relaxation's first steps, and DFT finished it. No distortion of lower symmetry was looked for, except any that an order of spins or orbitals brings, so the crystal may be unstable against one.", "The values with spin–orbit coupling rest on a further run, with no atom moved. All the others leave it out. In our tests on six compounds, our DFT code and VASP differed by 0.01 eV per atom on average in the coupling's effect on the formation energy.", "The hull is built from a list of measured and predicted phases of these elements, in the same method. Most of those were relaxed by a learned potential and then loosely by DFT, which in a few left the potential's cell as it was.", "In our tests the cohesive energies of 22 transition metals missed by 0.4 eV per atom on average, and a compound carries its elements' errors in proportion.", "The states at the Fermi level are averaged over about 0.1 eV.", "A label such as Al1 counts that element's sites, in the structure's order.", "The formation energy is relative to fcc Ca, fcc Au, hcp Zn and fcc Al.", "Our list of phases has no other structure of this formula, so none was compared."], "values": {"formation_energy_eV_per_atom": -0.476, "energy_above_hull_meV_per_atom": 57, "cohesive_energy_eV_per_atom": 3.31, "band_gap_eV": 0.0, "states_at_fermi_level_per_eV_per_atom": 0.39, "unenhanced_sommerfeld_coefficient_mJ_per_K2_per_mol_of_atoms": 0.92, "density_g_per_cm3": 5.94, "volume_Å3_per_atom": 19.92, "magnetic_order": "none", "formation_energy_with_spin_orbit_eV_per_atom": -0.493, "band_gap_with_spin_orbit_eV": 0.0, "states_at_fermi_level_with_spin_orbit_per_eV_per_atom": 0.39, "dimensions_of_bonding": 3, "is_polar": true, "nearest_neighbours_Å": {"Au–Al": 2.5, "Zn–Al": 2.58, "Ca–Au": 3.21}, "neighbours": {"Ca": "4 Au at 3.21 Å, 8 Al (4 at 3.24, 2 at 3.46 and 2 at 3.58 Å) and 4 Zn at 3.52 Å", "Au": "3 Al (1 at 2.50 and 2 at 2.59 Å), 2 Zn at 2.66 Å and 4 Ca at 3.21 Å", "Zn": "6 Al (2 at 2.58 and 4 at 2.97 Å), 2 Au at 2.66 Å and 4 Ca at 3.52 Å [distorted cuboctahedron]", "Al1": "1 Au at 2.50 Å, 2 Zn at 2.58 Å, 2 Al at 2.65 Å and 4 Ca at 3.24 Å", "Al2": "2 Au at 2.59 Å, 2 Al at 2.65 Å, 4 Zn at 2.97 Å and 4 Ca (2 at 3.46 and 2 at 3.58 Å) [distorted cuboctahedron]"}, "lowest_mixture_of_other_formulas": [{"formula": "Ca2Au3Al4", "space_group": "Pnma", "share_of_atoms": 0.542, "formation_energy_eV_per_atom": -0.687, "structure_is_by_analogy": true}, {"formula": "CaZn2Al2", "space_group": "I4/mmm", "share_of_atoms": 0.328, "formation_energy_eV_per_atom": -0.338, "structure_is_from": "the Materials Project"}, {"formula": "Ca4Zn51", "space_group": "R-3", "share_of_atoms": 0.074, "formation_energy_eV_per_atom": -0.196, "structure_is_from": "the Materials Project"}, {"formula": "Ca4Au9Al13", "space_group": "P-6m2", "share_of_atoms": 0.056, "formation_energy_eV_per_atom": -0.639, "structure_is_by_analogy": true}], "energy_above_that_mixture_meV_per_atom": 57}, "structure": {"cell": {"a": 4.178, "b": 4.226, "c": 11.283}, "sites": [["Ca", "2a", 0, 0, 0], ["Au", "2a", 0, 0, 0.3931], ["Zn", "2b", 0, 0.5, 0.2493], ["Al", "2a", 0, 0, 0.6148], ["Al", "2b", 0, 0.5, 0.7573]], "relaxed_in": "r²SCAN", "before_relaxation": {"source": "a calculated one from the Alexandria database", "space_group": "Imm2", "cell": {"a": 4.2, "b": 4.231, "c": 11.45}, "sites": [["Ca", "2a", 0, 0, 0], ["Au", "2a", 0, 0, 0.3938], ["Zn", "2b", 0, 0.5, 0.2476], ["Al", "2a", 0, 0, 0.6138], ["Al", "2b", 0, 0.5, 0.7564]]}}, "notes_on_the_results": {"notes": ["No lower state came from starting with parallel spins."]}, "run_times": {"relaxation_and_ground_state": ["The learned potential PET-MAD, first guess at the structure, which DFT may not use (5 atoms): 11 s on 4 vCPUs (AMD EPYC).", "Our DFT code, r²SCAN single point, 5 runs (5 atoms): from 11 s (120 k-points, spin-polarised) to 28 s (864 k-points) on 4 vCPUs (Intel Xeon), summing to 82 s.", "Our DFT code, r²SCAN relaxation (5 atoms, 392 k-points, 6 steps): 46 s on 4 vCPUs (Intel Xeon).", "Our DFT code, r²SCAN relaxation (5 atoms, 864 k-points, 7 steps): 14 s on 16 vCPUs (AMD EPYC).", "Our DFT code, r²SCAN single point with band energies (5 atoms, 480 k-points, bands at 331 k-points): 24 s on 4 vCPUs (Intel Xeon).", "Our DFT code, r²SCAN single point with density of states (5 atoms, 243 k-points, 1,944-point k-mesh for the density of states): 26 s on 4 vCPUs (Intel Xeon).", "Our DFT code, r²SCAN+SOC single point with density of states (5 atoms, 243 k-points, 1,944-point k-mesh for the density of states): 12 s on 16 vCPUs (AMD EPYC).", "Together these used 20 vCPU-minutes."]}}